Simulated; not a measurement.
{"formula": "ScVO4", "space_group": "I4_1/a", "property": "point defect", "of": {"defect": "F on O's site"}, "method": {"name": "r²SCAN supercell at one k-point, searched from several starting structures in PBEsol, corrected for its size, and set against HSE06's band edges", "program": "VASP 6.6.1, with our DFT code for the band edges and the permittivity, and pydefect 0.10.1 for the correction", "known_error": "Twenty donors' levels were 0.15 eV from measured ones on average, but the seven deeper than 0.1 eV were 0.4 off and the worst 1.4; formation energies were 0.5 eV off for Schottky and Frenkel pairs, nearly all in halides, and a like calculation of neutral oxygen vacancies was 0.8 eV off."}, "notes": ["Charges from +1 to −1 were calculated, in a supercell of 96 atoms whose images lie 9.7 Å apart. There, at one mean-value k-point, away from Γ, VASP relaxed eight defect structures with PBEsol, and then, with r²SCAN, the best at each charge that the defect held. A relaxation stops, often at its first step in the second functional, once it is predicted to gain under 4 meV more in the first or 8 meV in the second, and that gain is counted. One that runs out of steps may have up to 50 meV left. The size correction (after Kumagai and Oba) uses a static permittivity of 16 to 25 by axis.", "Only the nearest neighbours are listed, so longer bonds may be left out. In such a compound of V, HSE06's gap may be too wide as well as too narrow, and the levels' depths err with it. The edges' error also passes into the formation energies of charged states, and of those with a shallow or localised carrier.", "The remaining notes are on the crystal's structure and ground state.", "In our tests on thirteen oxides of pentavalent V, the gap in r²SCAN was from 13% narrower than the measured one to 30% wider, and more often wider."], "caution": "Some of these results are doubtful; see the notes after them.", "values": {"host_band_gap_eV": 3.98, "stable_charges": [1, 0], "further_charges_may_be_stable": true, "transition_levels": [{"charges": "+1/0", "above_valence_band_eV": 2.6, "below_conduction_band_eV": 1.38}], "formation_energy_with_fermi_level_at_valence_band_top_eV": {"+1": -2.0, "0": 0.6}, "formation_energy_with_fermi_level_in_mid_gap_eV": -0.01, "growth_for_these_energies": {"favours_the_defect": "most", "chemical_potentials_from_elements_at_0_K_eV": {"F": -3.36, "O": -1.93}, "in_equilibrium_with": ["solid ScOF from the Materials Project", "solid V₆O₁₁F from the Materials Project"]}, "unpaired_electrons": {"+1": 0, "0": 1}, "capture_of_a_carrier": {"charge_before": 0, "captures": "hole", "zero_phonon_line_eV": 2.6, "relaxation_energy_eV": 0.86, "mean_phonon_energy_meV": 80, "huang_rhys_factor": null, "classical_barrier_to_nonradiative_capture_eV": 0.89, "emission_peak_if_radiative_eV": 1.75, "emission_width_at_300_K_eV": 0.65}}, "structure": {"origin_choice": 2, "cell": {"a": 4.851, "c": 10.621}, "sites": [["Sc", "4a", 0, 0.25, 0.125], ["V", "4b", 0, 0.25, 0.625], ["O", "16f", 0.1617, 0.0111, 0.2928]], "relaxed_in": "r²SCAN", "starting_structure": "a calculated one from the Open Quantum Materials Database"}, "ground_state": {"method": "r²SCAN", "program": "our DFT code", "energy_above_hull_meV_per_atom": 24, "magnetic_order": "none"}, "notes_on_the_results": {"notes": ["Aligned by the mean electrostatic potential, HSE06's valence-band top lies 0.66 eV below r²SCAN's, and its conduction-band bottom 0.58 eV above r²SCAN's, whose gap is 2.74 eV with the supercell's settings. Unless it is said below, a deep level stays put while those edges move, so its depth changes by that edge's shift.", "At a charge of +1, it has 1 V at 1.89 Å and 2 Sc at 2.21 to 2.39 Å, where O had 1 V at 1.73 Å and 2 Sc at 2.19 to 2.27 Å. At a charge of 0, with one unpaired electron and 84% of the atoms' spin on one V, it has 1 V at 2.02 Å and 2 Sc at 2.20 to 2.37 Å, where O had 1 V at 1.73 Å and 2 Sc at 2.19 to 2.27 Å.", "At a charge of 0 the defect can capture a hole from the valence-band top, which frees 2.60 eV. The atoms then move, by 3.8 amu^½ Å in mass-weighted distance, and give 0.86 eV to phonons, so the emission peaks at 1.75 eV. Of that relaxation, 0.22 eV is the correction for the cell's size, mostly for the ions' polarisation beyond it. The motion and its forces are only those within the cell. By the forces that set off that motion, the phonons' mean energy is 80 meV, and so the Huang–Rhys factor is 11. That makes the band 0.62 eV wide at half its height in the cold, and 0.65 eV at 300 K. The two states' parabolas cross 0.89 eV up, which is the classical barrier to capture without light. Any error in HSE06's gap passes into these energies. Stiff modes rule the phonons' mean energy, and far softer ones the atoms' motion, so that Huang–Rhys factor can't be trusted. The hole is taken from its band's edge, though by this method it first traps itself in this crystal, by perhaps 0.25 eV, which would lower the zero-phonon line by as much. In our tests in GaN, this method's emission peaks were 0.15 to 0.9 eV too low.", "At a charge of −1 the extra electrons spread widely from each of the search's usual starting structures that settled in PBEsol, whose conduction band lies too low. So three distorted starting structures were relaxed again at a k-point where that band lies 0.08 eV higher. None gave a settled structure with those electrons localised in the gap. A DX centre isn't ruled out.", "With the Fermi level at the valence-band top, the formation energy is 5.70 eV at a charge of −1. By these runs that charge is never stable, and in a larger cell the defect may not keep it.", "F₂ and O₂ are taken as no richer than at 1000 K and 1 bar, and all else is at 0 K. With the Fermi level less than 2.00 eV above the valence-band top its energy is below zero, so it would form until it had pushed the Fermi level back.", "The remaining notes are on the crystal's structure and ground state.", "The crystal lies 24 meV per atom above another structure of this formula, a measured one (COD 4501809) in space group I4_1/amd."]}, "run_times": {"this_property": ["Our DFT code, r²SCAN single point (12 atoms, 75 k-points): 4 s on 4 vCPUs (AMD EPYC).", "Our DFT code, HSE06 single point with band energies (12 atoms, 75 k-points, bands at 1 k-point): 24 s on 16 vCPUs (AMD EPYC).", "Our DFT code, r²SCAN single point with band energies (12 atoms, 147 k-points, bands at 4 k-points): 6 s on 4 vCPUs (AMD EPYC).", "Our DFT code, r²SCAN DFPT Γ-point phonons, permittivity and Born charges with their ground state (12 atoms, 128 k-points, further k-points of its own for the field's response): 15 s on 16 vCPUs (AMD EPYC).", "pydefect, finite-size charge corrections, 9 runs: 2 to 3 s each on 4 vCPUs (AMD EPYC), summing to 24 s.", "Its runs, timed or not, include those on the perfect crystal, and any on an element, but not those behind its hull of competing phases."]}}